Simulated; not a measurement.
{"formula": "C5H4N2O5Pb", "space_group": "P2_1/c", "property": "surface energy and band edges", "of": {"face": "(0 0 1)", "termination": "H (out of CHON), with CON (out of CHON) at 0.32 Å, C3O at 0.67 Å, CO2N at 1.06 Å, H at 1.19 Å, PbH2O at 1.40 Å, PbH2O at 1.83 Å, H at 2.04 Å, CO2N at 2.17 Å, C3O at 2.57 Å, CHON at 2.92 Å, CHON at 3.27 Å and C3O at 3.62 Å beneath it as cut"}, "method": {"name": "r²SCAN+rVV10 on a slab, with HSE06 for the band edges that are marked so", "program": "dft", "known_error": "In our tests on ten faces, ionisation energies were on average 0.4 eV off in HSE06 and 0.8 in r²SCAN, and up to 1.1 and 1.7 too low (MgO), and seven faces' affinities 0.3 and 0.4 eV off on average, and up to 0.9 and 1.2; the surface energy is untested."}, "notes": ["The band edges are the crystal's own, and leave out the face's states in the gap.", "Layers, chains or molecules can stay where the learned potential left them, with forces under the limit, so the outer atoms' moves are unsure.", "The cut isn't flat, but goes round some atoms.", "The slab is bare and stoichiometric. A learned potential (PET-OMat) chose its cut and starting positions, from which r²SCAN+rVV10 relaxed it, with its middle held. A reconstruction may have been missed.", "The remaining notes are on the crystal's structure and ground state.", "Another structure of this formula may hold other molecules, as an isomer does, and then isn't a form of the same compound.", "The gap in r²SCAN+rVV10 is typically 20 to 30% too narrow, by our tests."], "caution": "Some of these results are doubtful; see the notes after them.", "structure": {"cell": {"a": 6.99, "b": 16.444, "c": 6.324, "beta": 111.05}, "sites": [["Pb", "4e", 0.2238, 0.0694, 0.4686], ["C", "4e", 0.0791, 0.7486, 0.7792], ["C", "4e", 0.2373, 0.6126, 0.8464], ["C", "4e", 0.2535, 0.6299, 0.3346], ["C", "4e", 0.2556, 0.7013, 0.8458], ["C", "4e", 0.449, 0.7424, 0.9114], ["O", "4e", 0.0601, 0.5808, 0.7923], ["O", "4e", 0.2447, 0.0717, 0.0917], ["O", "4e", 0.2595, 0.5542, 0.3297], ["O", "4e", 0.3754, 0.2127, 0.526], ["O", "4e", 0.3946, 0.5674, 0.9037], ["N", "4e", 0.0723, 0.6707, 0.2719], ["N", "4e", 0.4324, 0.6738, 0.4019], ["H", "4e", 0.0693, 0.2188, 0.7739], ["H", "4e", 0.1151, 0.0824, 0.9623], ["H", "4e", 0.2867, 0.019, 0.0495], ["H", "4e", 0.4357, 0.1409, 0.072]], "relaxed_in": "r²SCAN+rVV10", "starting_structure": "a measured one from the Crystallography Open Database", "slab": {"atoms": 204, "thickness_A": 17.7, "surface_cell": {"a": 6.99, "b": 16.44, "gamma": 90.0}}}, "values": {"surface_energy_J_per_m2": 0.34, "ionisation_energy_eV": 6.42, "electron_affinity_eV": 3.38, "ionisation_energy_hse06_eV": 6.85, "electron_affinity_hse06_eV": 3.02, "gap_at_face_eV": 2.9, "filled_surface_states_above_valence_top_eV": 0.13, "tensile_surface_stress_averaged_over_directions_N_per_m": 0.4, "outer_atoms_move_out_from_slab_middle_A": {"H": -0.06}}, "ground_state": {"method": "r²SCAN+rVV10", "program": "dft", "energy_above_hull_meV_per_atom": 95, "magnetic_order": "none"}, "notes_on_the_results": {"notes": ["Relaxing moves H atoms by up to 1.4 Å, so the values are of a face that has rearranged, and may no longer end as it was cut.", "The cut breaks 1.7 Pb–N (2.67 Å) and 1.7 Pb–O (2.44 Å) bonds per nm², besides 1.7 Pb–O (3.00 Å) contacts and 1.7 H···O (1.64 Å) hydrogen bonds, for the two new faces together.", "The values leave out spin–orbit coupling, which takes the crystal's gap from 3.03 to 3.01 eV, and can move both band edges.", "Another cut of this face gives 0.38 J/m².", "The remaining notes are on the crystal's structure and ground state.", "Another structure of this formula, a measured one (COD 2015677) in space group P2_1/c too but with its atoms arranged differently, lies 26 meV per atom above the crystal."]}, "run_times": {"this_property": ["The learned potential PET-OMat, first guess at the structure, which DFT may not use (68 atoms): 21 s on 4 vCPUs (AMD EPYC).", "The learned potential PET-OMat, screening and relaxations of candidate slabs, 6 runs: from 9 s (at most 128 atoms) to 16 min (at most 200 atoms, 5 faces) on 16 vCPUs, summing to 40 min.", "r²SCAN+rVV10 relaxation in a fixed cell, 8 runs (3 k-points, cell with vacuum): from 99 s (136 atoms, 13 steps) to 3.7 min (204 atoms, 11 steps) on 16 vCPUs (Intel Xeon), summing to 24 min.", "r²SCAN+rVV10 single point, 15 runs: from 21 s (68 atoms, 30 k-points) to 3.0 min (204 atoms, 6 k-points, cell with vacuum) on 16 vCPUs (Intel Xeon), summing to 20 min.", "r²SCAN+rVV10 single point with band energies, 6 runs: from 9 s (68 atoms, 10 k-points, bands at 1 k-point) to 8.0 min (204 atoms, 6 k-points, bands at 14 k-points, cell with vacuum) on 16 vCPUs (Intel Xeon), summing to 24 min.", "HSE06 single point with band energies (68 atoms, 10 k-points, bands at 2 k-points): 26 s on 32 vCPUs (AMD EPYC).", "HSE06 single point, 4 runs (136 atoms, 2 k-points, cell with vacuum): 1.8 to 3.5 min each on 16 vCPUs (Intel Xeon), summing to 11 min.", "Together these used 32 vCPU-hours.", "These runs were for 4 cuts of its faces together."]}}